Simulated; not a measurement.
{"property": "hyperfine couplings of a paramagnetic defect, as ESR and ENDOR would see them", "host": "rock-salt MgO", "formula": "MgO", "defect": "N on a site of O next to Na on a site of Mg", "symbol": "N_O–Na_Mg", "charge": 0, "spin_S": "1", "method": "Every coupling is calculated by DFT, and not measured, in the plane-wave PAW program VASP 6.6.1 (a patched build), with the tensors as in Szász, Hornos, Marsman and Gali (Phys. Rev. B 88, 075202). Each is under its method's name: the screened hybrid HSE06; DD-PBE0, an unscreened hybrid with a share of 1/ε∞ = 0.333 of exact exchange (with ε∞ from r²SCAN in our DFT code); the meta-GGA r²SCAN; or the GGA PBEsol. With less exact exchange a trapped carrier tends to spread further. The cell has 160 sites, on r²SCAN's lattice from our DFT code, with the Γ point alone, a cutoff of 405 eV and the PAW files Mg_pv, N, Na_pv and O. The starting structure and the spin came from an earlier search over sites, shapes and spins, in r²SCAN and HSE06 in our DFT code. HSE06 relaxed it at that spin, aiming at forces under 0.05 eV/Å. Each method was then made self-consistent at that one structure and spin, from HSE06's orbitals. The contact term includes VASP's perturbative term for the core's polarisation at N and O, which VASP finds with a GGA's potential in every method. It leaves out the frozen core's polarisation at Mg and Na. The calculation is scalar-relativistic, with no spin–orbit coupling, and so has no g shift and no orbital term. It has no vibrations either. Nuclear spins, moments and abundances are from EasySpin's table, after Stone (IAEA INDC(NDS)-0658 and 0650).", "lab_check": "For nuclei other than transition-metal guests' own, the method passed its check against 73 measured couplings of 45 centres: HSE06's median error in a coupling's size was 7%, with 65 within 30%. DD-PBE0's was 7%, r²SCAN's 10% and PBEsol's 19%. HSE06's median error in 16 measured quadrupole couplings' sizes was 8%, and 58 of 71 centres had the point group of their source's model. Signs weren't checked, and many of the measured values were read from abstracts or from others' tables. Another 8 measured centres have no finished calculation.", "known_error": "In tests in HSE06 on a few centres, the largest coupling of the atom with the most spin changed by up to 7% in a cell twice as large (5 centres, in SiC, AlN, Si₃N₄ and HfO₂), by up to 3% with a higher cutoff and finer grids (9 centres), and by under 1% when relaxed further (10). In the first two of those tests, weaker couplings changed by up to 11% and 6%. All of those were at the Γ point. For five more centres in smaller cells of InGaZnO₄, In₂O₃ and ZnO, three of them at a mean-value point, the higher cutoff and finer grids changed none by over 4%. In narrower gaps the spin reaches further, and the errors are larger: for Se⁺ in Si, in PBEsol, 512 sites on a mesh changed the nearest Si's coupling by about 20%, and a weaker one by over a factor of two. Each PAW file was tested on a few small radicals or free ions, against all-electron X2C in PySCF in the same functional, with the coupling's operator by our own code. Each isotope below has VASP's error in a for the worst test with s-like spin, and for the worst with pure p or d spin, whose a comes from polarisation alone, where there was such a test. Those errors are percentages of the all-electron HSE06 value, and a positive one lies on the side away from zero. With p or d spin, much of r²SCAN's and PBEsol's difference from HSE06 in a is this error in the core's treatment, so b and the atoms' spins compare the functionals more fairly. The field gradients weren't tested in that way. Quadrupole couplings of B, Zn, Ga, Ge and In may be somewhat off. Searching 61 defects again, with three times the random moves, found a lower state at 7 of their 183 stable charges (4%).", "definitions": "Couplings are for H = S·A·I, with the state's whole spin S, and include the sign of the isotope's magnetic moment. The isotropic part a is the contact term. The axial part b is half of the dipolar principal value of largest size, so an axial tensor has a + 2b along its axis and a − b across it. At g = 2, 28.0 MHz splits a line by 1 mT. Vzz is the electric field gradient's principal value of largest size, and η is |Vxx − Vyy|/|Vzz|. In the methods other than HSE06, b and Vzz are from the principal values whose axes lie nearest to HSE06's. An atom's spin is the net spin, in electrons, of all the space that is nearer to it than to any other atom, so a vacancy's is shared among its neighbours. The parts by angular momentum are those within its PAW sphere, which misses much of a diffuse orbital and can take in some of a neighbour's. Places are in Å from the defect's middle. They and the axes are in the Cartesian frame of the primitive cell below. A small v is a vacancy.", "structure_in_HSE06": {"in_words": "One Na lies on a 6-fold site of Mg, with 5 O at 2.15 to 2.22 Å and 1 N at 2.24 Å. One N lies on a 6-fold site of O, with 5 Mg at 2.19 to 2.22 Å and 1 Na at 2.24 Å. Those two atoms are 2.24 Å apart.", "atoms_as_element_x_y_z_spin": ["Na 0.00 1.12 0.00 0.02", "N 0.00 -1.12 0.00 1.58", "O 0.00 3.27 0.00 0.00", "Mg 0.00 -3.31 0.00 0.03", "Mg -0.04 -1.04 -2.21 0.01", "O -2.21 1.02 -0.01 0.02", "O 2.21 1.02 0.01 0.02", "O -0.01 1.03 -2.21 0.02", "Mg 0.04 -1.04 2.21 0.01", "O 0.01 1.02 2.21 0.02", "Mg -2.22 -1.04 -0.04 0.01", "Mg 2.22 -1.04 0.04 0.01", "Mg -2.09 3.13 0.00 0.00", "Mg 2.09 3.13 0.00 0.00", "Mg 0.00 3.14 -2.09 0.00", "Mg 0.00 3.14 2.09 0.00", "O -2.08 -3.15 -0.01 0.03", "O 2.09 -3.15 0.01 0.03", "O -0.01 -3.16 -2.09 0.03", "O 0.01 -3.16 2.09 0.03", "O -2.06 -1.06 2.06 0.05", "O 2.07 -1.06 -2.06 0.05", "Mg 2.08 1.04 -2.08 0.00", "Mg -2.08 1.04 2.08 0.00"]}, "spin_on_all_atoms_by_element": {"HSE06": {"Mg": 0.05, "N": 1.58, "Na": 0.02, "O": 0.34}, "DD-PBE0": {"Mg": 0.05, "N": 1.63, "Na": 0.02, "O": 0.29}, "r²SCAN": {"Mg": 0.04, "N": 1.5, "Na": 0.02, "O": 0.44}, "PBEsol": {"Mg": 0.06, "N": 1.36, "Na": 0.02, "O": 0.56}}, "isotopes": {"¹⁴N": {"I": "1", "γ/2π_MHz/T": 3.078, "Q_barn": 0.02044, "natural_abundance_percent": 99.632, "tests_on_radicals": {"with s-like spin": {"all_electron_a_in_HSE06_MHz": 127, "VASP's_error_percent": {"HSE06": 2, "r²SCAN": 13, "PBEsol": 5}}, "with pure p spin": {"all_electron_a_in_HSE06_MHz": 26.2, "VASP's_error_percent": {"HSE06": 6, "r²SCAN": 67, "PBEsol": 22}}, "VASP's_error_in_b_in_HSE06_percent": 3}}, "²³Na": {"I": "3/2", "γ/2π_MHz/T": 11.269, "Q_barn": 0.104, "natural_abundance_percent": 100.0, "tests_on_radicals": {"with s-like spin": {"all_electron_a_in_HSE06_MHz": 877, "VASP's_error_percent": {"HSE06": -3, "r²SCAN": -13, "PBEsol": -3}}}}, "¹⁷O": {"I": "5/2", "γ/2π_MHz/T": -5.774, "Q_barn": -0.0256, "natural_abundance_percent": 0.038, "tests_on_radicals": {"with s-like spin": {"all_electron_a_in_HSE06_MHz": -275, "VASP's_error_percent": {"HSE06": 3, "r²SCAN": 15, "PBEsol": 6}}, "with pure p spin": {"all_electron_a_in_HSE06_MHz": -58.8, "VASP's_error_percent": {"HSE06": 5, "r²SCAN": 69, "PBEsol": 19}}, "VASP's_error_in_b_in_HSE06_percent": 2}}, "²⁵Mg": {"I": "5/2", "γ/2π_MHz/T": -2.608, "Q_barn": 0.199, "natural_abundance_percent": 10.0, "tests_on_radicals": {"with s-like spin": {"all_electron_a_in_HSE06_MHz": -177, "VASP's_error_percent": {"HSE06": 0, "r²SCAN": -6, "PBEsol": 0}}, "VASP's_error_in_b_in_HSE06_percent": 1}}}, "about_the_shells": "No symmetry was imposed on the runs. The approximate point group has those of the crystal's operations that keep the nearby atoms within 0.07 Å (0.2 Å in a flexible network, if its bonds match), and the main spins and their couplings within 15%, in HSE06 or on a mesh if one was run. Spins and tensors are averaged over it, since the supercell and its k-point often have less symmetry than the defect. Where they split like nuclei by more than that, the group found is too low. A shell is the nuclei of one element that lie about as far from the defect's middle and whose principal values match within about 5% of the largest, by symmetry or by chance. Its values are their mean, and its place, neighbours and axis are those of one of them. Only the defect's own atoms, those with the most spin and the most strongly coupled are given, and none that lies nearly as close to the defect's image in the next cell. The values are for one frozen structure, whose spin can be gathered on fewer atoms than ESR finds. A real centre that hops or tunnels between like distortions shows their average, and one on another of the host's sites may differ.", "approximate_point_group": "C2v", "shells": [{"nucleus": "¹⁴N", "count": 1, "role": "the defect's own and the one with the most spin in HSE06", "place_Å": "0.00 -1.12 0.00", "neighbours": "5 Mg at 2.19 to 2.22 Å and 1 Na at 2.24 Å", "spin_on_each_atom": {"HSE06": 1.583, "DD-PBE0": 1.629, "r²SCAN": 1.501, "PBEsol": 1.362}, "spin_in_its_sphere_in_HSE06": {"s": 0.028, "p": 1.053}, "isotropic_a_MHz": {"HSE06": 9.47, "DD-PBE0": 10.3, "r²SCAN": 31.7, "PBEsol": 10.0}, "core's_part_of_a_in_HSE06_MHz": -38.5, "axial_b_MHz": {"HSE06": -19.5, "DD-PBE0": -20.0, "r²SCAN": -18.6, "PBEsol": -16.3}, "principal_values_in_HSE06_MHz": [30.5, -29.5, 27.4], "axis_of_b_in_HSE06": "0.71 0.00 0.71", "quadrupole_coupling_eQVzz/h_MHz": {"HSE06": -7.33, "DD-PBE0": -7.55, "r²SCAN": -6.88, "PBEsol": -6.06}, "η_in_HSE06": 0.02}, {"nucleus": "²³Na", "count": 1, "role": "the defect's own", "place_Å": "0.00 1.12 0.00", "from_the_nearest_atom_with_the_most_spin_Å": 2.24, "neighbours": "5 O at 2.15 to 2.22 Å and 1 N at 2.24 Å", "spin_on_each_atom": {"HSE06": 0.022, "DD-PBE0": 0.023, "r²SCAN": 0.02, "PBEsol": 0.021}, "spin_in_its_sphere_in_HSE06": {"s": 0.001, "p": 0.005}, "isotropic_a_MHz": {"HSE06": 1.89, "DD-PBE0": 2.95, "r²SCAN": 0.14, "PBEsol": 0.22}, "axial_b_MHz": {"HSE06": 4.68, "DD-PBE0": 4.77, "r²SCAN": 4.51, "PBEsol": 4.14}, "principal_values_in_HSE06_MHz": [11.2, -2.81, -2.76], "axis_of_b_in_HSE06": "0.00 1.00 0.00", "quadrupole_coupling_eQVzz/h_MHz": {"HSE06": 2.32, "DD-PBE0": 2.55, "r²SCAN": 1.86, "PBEsol": 1.25}, "η_in_HSE06": 0.16}, {"nucleus": "¹⁷O", "count": 2, "place_Å": "-2.06 -1.06 2.06", "from_the_nearest_atom_with_the_most_spin_Å": 2.92, "neighbours": "6 Mg at 2.09 to 2.15 Å", "spin_on_each_atom": {"HSE06": 0.051, "DD-PBE0": 0.046, "r²SCAN": 0.06, "PBEsol": 0.067}, "spin_in_its_sphere_in_HSE06": {"s": 0.002, "p": 0.046}, "isotropic_a_MHz": {"HSE06": -4.31, "DD-PBE0": -4.76, "r²SCAN": -5.5, "PBEsol": -2.6}, "core's_part_of_a_in_HSE06_MHz": 3.75, "axial_b_MHz": {"HSE06": -4.74, "DD-PBE0": -4.33, "r²SCAN": -5.38, "PBEsol": -5.59}, "principal_values_in_HSE06_MHz": [-13.8, 0.43, 0.42], "axis_of_b_in_HSE06": "0.71 -0.01 -0.71", "quadrupole_coupling_eQVzz/h_MHz": {"HSE06": -1.08, "DD-PBE0": -1.0, "r²SCAN": -1.16, "PBEsol": -1.18}, "η_in_HSE06": 0.52}, {"nucleus": "¹⁷O", "count": 4, "place_Å": "0.01 -3.16 2.09", "from_the_nearest_atom_with_the_most_spin_Å": 2.92, "neighbours": "6 Mg at 2.09 to 2.13 Å", "spin_on_each_atom": {"HSE06": 0.033, "DD-PBE0": 0.029, "r²SCAN": 0.04, "PBEsol": 0.048}, "spin_in_its_sphere_in_HSE06": {"s": 0.001, "p": 0.03}, "isotropic_a_MHz": {"HSE06": -2.68, "DD-PBE0": -2.94, "r²SCAN": -3.49, "PBEsol": -1.67}, "core's_part_of_a_in_HSE06_MHz": 2.47, "axial_b_MHz": {"HSE06": -3.25, "DD-PBE0": -2.97, "r²SCAN": -3.73, "PBEsol": -4.09}, "principal_values_in_HSE06_MHz": [-9.18, 0.59, 0.56], "axis_of_b_in_HSE06": "0.01 -0.69 0.73", "quadrupole_coupling_eQVzz/h_MHz": {"HSE06": 0.54, "DD-PBE0": 0.52, "r²SCAN": 0.56, "PBEsol": 0.57}, "η_in_HSE06": 0.84}, {"nucleus": "¹⁷O", "count": 4, "place_Å": "2.21 1.02 0.01", "from_the_nearest_atom_with_the_most_spin_Å": 3.08, "neighbours": "5 Mg at 2.02 to 2.12 Å and 1 Na at 2.22 Å", "spin_on_each_atom": {"HSE06": 0.022, "DD-PBE0": 0.019, "r²SCAN": 0.029, "PBEsol": 0.038}, "spin_in_its_sphere_in_HSE06": {"s": 0.001, "p": 0.02}, "isotropic_a_MHz": {"HSE06": -1.56, "DD-PBE0": -1.68, "r²SCAN": -2.17, "PBEsol": -0.96}, "core's_part_of_a_in_HSE06_MHz": 1.62, "axial_b_MHz": {"HSE06": -2.22, "DD-PBE0": -1.97, "r²SCAN": -2.75, "PBEsol": -3.22}, "principal_values_in_HSE06_MHz": [-5.99, 0.67, 0.65], "axis_of_b_in_HSE06": "0.76 0.66 -0.01", "quadrupole_coupling_eQVzz/h_MHz": {"HSE06": 1.11, "DD-PBE0": 1.13, "r²SCAN": 1.08, "PBEsol": 1.0}, "η_in_HSE06": 0.46}, {"nucleus": "²⁵Mg", "count": 4, "place_Å": "2.22 -1.04 0.04", "from_the_nearest_atom_with_the_most_spin_Å": 2.22, "neighbours": "5 O at 2.02 to 2.12 Å and 1 N at 2.22 Å", "spin_on_each_atom": {"HSE06": 0.006, "DD-PBE0": 0.007, "r²SCAN": 0.004, "PBEsol": 0.006}, "spin_in_its_sphere_in_HSE06": {"s": -0.001, "d": 0.001}, "isotropic_a_MHz": {"HSE06": 1.76, "DD-PBE0": 1.62, "r²SCAN": 1.89, "PBEsol": 1.69}, "axial_b_MHz": {"HSE06": -0.5, "DD-PBE0": -0.52, "r²SCAN": -0.45, "PBEsol": -0.41}, "principal_values_in_HSE06_MHz": [2.26, 2.26, 0.76], "axis_of_b_in_HSE06": "1.00 0.03 0.03", "quadrupole_coupling_eQVzz/h_MHz": {"HSE06": 2.0, "DD-PBE0": 2.38, "r²SCAN": 1.2, "PBEsol": 0.2}, "η_in_HSE06": 0.85}, {"nucleus": "²⁵Mg", "count": 1, "place_Å": "0.00 -3.31 0.00", "from_the_nearest_atom_with_the_most_spin_Å": 2.19, "neighbours": "5 O at 1.99 to 2.09 Å and 1 N at 2.19 Å", "spin_on_each_atom": {"HSE06": 0.026, "DD-PBE0": 0.027, "r²SCAN": 0.025, "PBEsol": 0.026}, "spin_in_its_sphere_in_HSE06": {"p": 0.004, "d": 0.004}, "isotropic_a_MHz": {"HSE06": 0.63, "DD-PBE0": 0.41, "r²SCAN": 0.67, "PBEsol": 0.3}, "axial_b_MHz": {"HSE06": -0.95, "DD-PBE0": -0.98, "r²SCAN": -0.92, "PBEsol": -0.82}, "principal_values_in_HSE06_MHz": [1.59, 1.58, -1.27], "axis_of_b_in_HSE06": "0.00 1.00 0.00", "quadrupole_coupling_eQVzz/h_MHz": {"HSE06": 2.7, "DD-PBE0": 3.18, "r²SCAN": 1.73, "PBEsol": 0.62}, "η_in_HSE06": 0.11}, {"nucleus": "¹⁷O", "count": 2, "place_Å": "2.13 -1.06 2.13", "from_the_nearest_atom_with_the_most_spin_Å": 3.01, "neighbours": "6 Mg at 2.09 to 2.11 Å", "spin_on_each_atom": {"HSE06": -0.003, "DD-PBE0": -0.003, "r²SCAN": -0.004, "PBEsol": -0.003}, "spin_in_its_sphere_in_HSE06": {"p": -0.002}, "isotropic_a_MHz": {"HSE06": 1.3, "DD-PBE0": 1.32, "r²SCAN": 1.66, "PBEsol": 1.36}, "core's_part_of_a_in_HSE06_MHz": -0.16, "axial_b_MHz": {"HSE06": -0.15, "DD-PBE0": -0.14, "r²SCAN": -0.11, "PBEsol": -0.14}, "principal_values_in_HSE06_MHz": [1.47, 1.43, 0.99], "axis_of_b_in_HSE06": "0.71 0.00 0.71", "quadrupole_coupling_eQVzz/h_MHz": {"HSE06": -0.31, "DD-PBE0": -0.3, "r²SCAN": -0.34, "PBEsol": -0.36}, "η_in_HSE06": 0.87}], "zero_field_splitting": {"about": "It's for H = D(Sz² − S(S+1)/3) + E(Sx² − Sy²), and has only the electrons' magnetic dipole interaction, in one spin-polarised determinant. That leaves out spin–orbit coupling, which matters beside heavier atoms, or where two spins share one atom or a diatomic. It isn't corrected for spin contamination, which can change it by tens of per cent. A D or an E under about 150 MHz can be wholly the supercell's, and where E is near D/3, D's sign means little. Unless symmetry makes it zero, a small E beside a large D is rough, and is given only as a bound. It missed its check against 8 measured centres in diamond, SiC and h-BN: HSE06's median error in D's size was 42%, with 6 too large, and PBEsol's was 23%.", "D_MHz": {"HSE06": 40533, "DD-PBE0": 42888, "r²SCAN": 37984, "PBEsol": 29207}, "size_of_E_MHz": {"HSE06": "under 340", "DD-PBE0": "under 340", "r²SCAN": "under 450", "PBEsol": "under 300"}, "axis_in_HSE06": "0.71 0.00 0.71"}, "agreement_between_methods": {"about": "Each is against HSE06. The overlap is 1 − Σ|s − s′|/Σ(|s| + |s′|) over all atoms, and is 1 where their spins are the same. The counts and the mean are over the shells above that have a principal value of 5 MHz or more in HSE06, and the mean is of the changes' sizes, in the principal value whose axis lies nearest to that of HSE06's largest.", "DD-PBE0": {"overlap_of_the_atoms'_spins": 0.98, "shells_with_the_same_sign_of_a": "5 of 5", "same_strongest_shell": true, "mean_change_in_the_largest_principal_value_percent": 5}, "r²SCAN": {"overlap_of_the_atoms'_spins": 0.95, "shells_with_the_same_sign_of_a": "5 of 5", "same_strongest_shell": true, "mean_change_in_the_largest_principal_value_percent": 31}, "PBEsol": {"overlap_of_the_atoms'_spins": 0.89, "shells_with_the_same_sign_of_a": "5 of 5", "same_strongest_shell": true, "mean_change_in_the_largest_principal_value_percent": 12}}, "host_crystal": {"space_group": "Fm-3m", "primitive_cell_Å": ["2.1019 -2.1019 0.0000", "-2.1019 0.0000 -2.1019", "2.1019 2.1019 0.0000"], "supercell_matrix": [[1, 4, 5], [-1, -2, 3], [3, -2, -1]], "nearest_image_Å": 12.6}, "run_times": ["a rough start in PBEsol or PBEsol+U, an HSE06 relaxation, and the couplings in HSE06 and then in the three other methods, in VASP (160 atoms): 2,989 s on 16 vCPUs (Intel Xeon)."]}